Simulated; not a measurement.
{"formula": "Sc2Co2Ge", "space_group": "C2/c", "property": "band gap", "method": {"name": "HSE06, without phonons or spin–orbit coupling", "program": "dft", "known_error": "In our tests HSE06 closed several narrow gaps, of up to 0.3 eV, and an optical one of 0.75 eV. A zero can also be false where the real crystal has a lower symmetry."}, "notes": ["The remaining notes are on the crystal's structure and ground state.", "r²SCAN puts the magnetic metals Cr, Fe and Co too low in energy beside many of their compounds, so one that has been made can seem unstable, most of all where that element is among its competing phases.", "r²SCAN can give a metal moments that are too large, or that the real one lacks, and can choose the wrong order."], "values": {"band_gap_eV": 0.0}, "structure": {"cell": {"a": 8.787, "b": 5.069, "c": 7.259, "beta": 104.4}, "sites": [["Sc", "8f", 0.1482, 0.1505, 0.1474], ["Co", "8f", 0.1402, 0.3564, 0.5018], ["Ge", "4e", 0, 0.6492, 0.25]], "relaxed_in": "r²SCAN", "starting_structure": "a calculated one from the Alexandria database"}, "ground_state": {"method": "r²SCAN", "program": "dft", "energy_above_hull_meV_per_atom": 103, "band_gap_eV": 0.0, "magnetic_order": "antiferromagnetic"}, "run_times": {"this_property": ["HSE06 single point with band energies (10 atoms, 108 k-points, bands at 9 k-points, spin-polarised): 1.7 min on 16 vCPUs (AMD EPYC).", "HSE06 single point (10 atoms, 108 k-points, spin-polarised): 65 s on 16 vCPUs (AMD EPYC).", "Together these used 45 vCPU-minutes."]}}